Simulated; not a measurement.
{"formula": "Ba2(C2HO4)2(C2O4)·2H2O", "space_group": "P2_1/c", "property": "band gap under pressure", "method": {"name": "r²SCAN+rVV10, from cells of slightly less and more volume with the shape and atoms relaxed, at 0 K", "program": "dft", "known_error": "In our tests of r²SCAN on nine mostly stiff crystals without moments, the gap's dE/d ln V was on average 1.0 eV from the measured one and its dE/dP 7 meV per GPa, though a soft crystal's error per GPa can be many times that."}, "notes": ["The remaining notes are on the crystal's structure and ground state.", "The gap in r²SCAN+rVV10 is typically 20 to 30% too narrow, by our tests."], "structure": {"cell": {"a": 5.659, "b": 18.056, "c": 8.054, "beta": 126.64}, "sites": [["Ba", "4e", 0.1573, 0.0855, 0.3844], ["H", "4e", 0.1304, 0.6025, 0.8373], ["H", "4e", 0.2289, 0.5663, 0.7068], ["H", "4e", 0.3104, 0.7466, 0.8363], ["C", "4e", 0.1075, 0.2336, 0.667], ["C", "4e", 0.3687, 0.2299, 0.1829], ["C", "4e", 0.4833, 0.5158, 0.5828], ["O", "4e", 0.0705, 0.166, 0.6324], ["O", "4e", 0.0425, 0.7232, 0.3066], ["O", "4e", 0.2592, 0.5548, 0.5162], ["O", "4e", 0.2478, 0.5626, 0.8373], ["O", "4e", 0.3208, 0.0001, 0.7312], ["O", "4e", 0.433, 0.165, 0.2292], ["O", "4e", 0.5066, 0.2233, 0.6438]], "relaxed_in": "r²SCAN+rVV10", "starting_structure": "a calculated one from the Materials Project"}, "values": {"gap_slope_with_pressure_meV_per_GPa": -48.8, "gap_slope_with_log_volume_eV": 1.54, "least_direct_gap_slope_with_log_volume_eV": 1.26, "hydrostatic_bulk_modulus_GPa": 31.6}, "ground_state": {"method": "r²SCAN+rVV10", "program": "dft", "energy_above_hull_meV_per_atom": 54, "band_gap_eV": 3.23, "magnetic_order": "none"}, "notes_on_the_results": {"notes": ["With 2% less and more volume (steps of 0.02 in ln V), and the shape and atoms relaxed, the pressure changes by +0.64 and −0.63 GPa, which is a bulk modulus of 31.6 GPa. Each 1% of volume changes a by 0.29%, b by 0.21% and c by 0.30%, and the angles too.", "The r²SCAN+rVV10 gap changes by −30 meV when squeezed and by +32 meV when stretched, so dE/d ln V is 1.54 eV and dE/dP is −48.8 meV per GPa.", "The least direct gap changes by −24 meV when squeezed and by +26 meV when stretched, so its dE/d ln V is 1.26 eV and its dE/dP is −40.0 meV per GPa."]}, "run_times": {"this_property": ["r²SCAN+rVV10 relaxation in a fixed cell, 9 runs (56 atoms, 72 k-points): from 40 s (3 steps) to 90 s (7 steps) on 16 vCPUs, summing to 10 min.", "r²SCAN+rVV10 single point with band energies, 3 runs (56 atoms, 16 k-points, bands at 47 k-points): 24 to 29 s each on 16 vCPUs (AMD EPYC), summing to 77 s.", "Together these used 3.0 vCPU-hours."]}}